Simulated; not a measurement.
{"formula": "C5H8N6O", "space_group": "P2_1/c", "property": "electric field gradients and quadrupole couplings", "method": {"name": "r²SCAN+rVV10", "program": "dft", "known_error": "In our tests on 74 crystals, 83 quadrupole couplings of various elements lay typically 10% from the measured ones, and within 25% four times in five, though small ones can be far off."}, "notes": ["The gradients are for atoms at rest. Vzz is the tensor's principal value of largest size. A coupling is the size of eQVzz/h, for the isotope's tabulated quadrupole moment Q (Stone, IAEA, INDC(NDS)-0833, 2021). A site's number counts its element's sites in the structure's order.", "Our tests had no ²H, and no ¹⁴N in a molecule. Where water or a CH₃, NH₃ or NH₄ group turns, a measured coupling is an average, and can be far smaller.", "The remaining notes are on the crystal's structure and ground state.", "In a crystal of molecules, the gap in r²SCAN+rVV10 was typically 35 to 45% narrower than by G₀W₀ in our tests."], "caution": "Some of these results are doubtful; see the notes after them.", "values": {"sites": {"C1": {"Vzz_1e21_V_per_m2": -3.84, "asymmetry": 0.02}, "C2": {"Vzz_1e21_V_per_m2": -3.63, "asymmetry": 0.33}, "C3": {"Vzz_1e21_V_per_m2": -3.77, "asymmetry": 0.14}, "C4": {"Vzz_1e21_V_per_m2": 3.21, "asymmetry": 0.32}, "C5": {"Vzz_1e21_V_per_m2": 2.91, "asymmetry": 0.05}, "H1": {"Vzz_1e21_V_per_m2": 3.45, "asymmetry": 0.17, "isotope": "2H", "quadrupole_coupling_size_MHz": 0.238, "highest_NQR_line_MHz": 0.189}, "H2": {"Vzz_1e21_V_per_m2": 3.18, "asymmetry": 0.19, "isotope": "2H", "quadrupole_coupling_size_MHz": 0.22, "highest_NQR_line_MHz": 0.175}, "H3": {"Vzz_1e21_V_per_m2": 3.61, "asymmetry": 0.18, "isotope": "2H", "quadrupole_coupling_size_MHz": 0.249, "highest_NQR_line_MHz": 0.198}, "H4": {"Vzz_1e21_V_per_m2": 3.46, "asymmetry": 0.17, "isotope": "2H", "quadrupole_coupling_size_MHz": 0.239, "highest_NQR_line_MHz": 0.19}, "H5": {"Vzz_1e21_V_per_m2": 3.56, "asymmetry": 0.17, "isotope": "2H", "quadrupole_coupling_size_MHz": 0.246, "highest_NQR_line_MHz": 0.195}, "H6": {"Vzz_1e21_V_per_m2": 2.95, "asymmetry": 0.2, "isotope": "2H", "quadrupole_coupling_size_MHz": 0.204, "highest_NQR_line_MHz": 0.163}, "H7": {"Vzz_1e21_V_per_m2": 3.33, "asymmetry": 0.19, "isotope": "2H", "quadrupole_coupling_size_MHz": 0.23, "highest_NQR_line_MHz": 0.183}, "H8": {"Vzz_1e21_V_per_m2": 3.32, "asymmetry": 0.18, "isotope": "2H", "quadrupole_coupling_size_MHz": 0.229, "highest_NQR_line_MHz": 0.182}, "O": {"Vzz_1e21_V_per_m2": -12.5, "asymmetry": 0.87, "isotope": "17O", "quadrupole_coupling_size_MHz": 7.74, "highest_NQR_line_MHz": 2.09}, "N1": {"Vzz_1e21_V_per_m2": -6.0, "asymmetry": 0.95, "Vzz_axis": "towards a neighbouring C", "isotope": "14N", "quadrupole_coupling_size_MHz": 2.97, "highest_NQR_line_MHz": 2.93}, "N2": {"Vzz_1e21_V_per_m2": -5.94, "asymmetry": 0.97, "Vzz_axis": "towards a neighbouring C", "isotope": "14N", "quadrupole_coupling_size_MHz": 2.94, "highest_NQR_line_MHz": 2.91}, "N3": {"Vzz_1e21_V_per_m2": -7.71, "asymmetry": 0.4, "Vzz_axis": "at 85° to the line to its nearest atom, an H", "isotope": "14N", "quadrupole_coupling_size_MHz": 3.81, "highest_NQR_line_MHz": 3.24}, "N4": {"Vzz_1e21_V_per_m2": -7.28, "asymmetry": 0.29, "Vzz_axis": "at 84° to the line to its nearest atom, an H", "isotope": "14N", "quadrupole_coupling_size_MHz": 3.6, "highest_NQR_line_MHz": 2.96}, "N5": {"Vzz_1e21_V_per_m2": -8.02, "asymmetry": 0.36, "Vzz_axis": "at 86° to the line to its nearest atom, an H", "isotope": "14N", "quadrupole_coupling_size_MHz": 3.97, "highest_NQR_line_MHz": 3.33}, "N6": {"Vzz_1e21_V_per_m2": -8.27, "asymmetry": 0.33, "Vzz_axis": "at 80° to the line to its nearest atom, an H", "isotope": "14N", "quadrupole_coupling_size_MHz": 4.09, "highest_NQR_line_MHz": 3.41}}}, "structure": {"cell": {"a": 8.769, "b": 4.878, "c": 18.455, "beta": 101.67}, "sites": [["C", "4e", 0.0174, 0.1676, 0.3981], ["C", "4e", 0.1605, 0.2248, 0.8913], ["C", "4e", 0.1668, 0.0099, 0.8423], ["C", "4e", 0.3039, 0.1525, 0.4306], ["C", "4e", 0.3317, 0.0258, 0.1728], ["H", "4e", 0.1545, 0.2192, 0.6807], ["H", "4e", 0.1812, 0.5011, 0.7421], ["H", "4e", 0.1925, 0.6144, 0.9885], ["H", "4e", 0.3055, 0.1807, 0.5938], ["H", "4e", 0.3666, 0.6829, 0.235], ["H", "4e", 0.3945, 0.6338, 0.0084], ["H", "4e", 0.4566, 0.0801, 0.093], ["H", "4e", 0.4831, 0.7184, 0.1692], ["O", "4e", 0.4343, 0.2417, 0.4225], ["N", "4e", 0.0984, 0.5655, 0.0938], ["N", "4e", 0.1725, 0.667, 0.3006], ["N", "4e", 0.2177, 0.1178, 0.2036], ["N", "4e", 0.2948, 0.5607, 0.9754], ["N", "4e", 0.3727, 0.1614, 0.1171], ["N", "4e", 0.4127, 0.6963, 0.7004]], "relaxed_in": "r²SCAN+rVV10", "starting_structure": "a measured one from the Crystallography Open Database"}, "ground_state": {"method": "r²SCAN+rVV10", "program": "dft", "energy_above_hull_meV_per_atom": 126, "magnetic_order": "none"}, "notes_on_the_results": {"notes": ["By Löwdin's projections, N3's p orbital along the axis of Vzz holds 1.67 electrons, and the two across it 1.29 each on average; N5's p orbital along the axis of Vzz holds 1.68 electrons, and the two across it 1.29 each on average; N6's p orbital along the axis of Vzz holds 1.69 electrons, and the two across it 1.28 each on average. These counts move charge from anions to cations, so they compare only between sites with like neighbours, and to about 0.03 electron. In our tests such counts followed large changes of a gradient, but not always those of about 10%.", "Where the asymmetry is near 1, Vzz's sign and axis say little.", "The remaining notes are on the crystal's structure and ground state.", "Another structure of this formula, in space group P-1, made of separate C₅H₆N₆ and H₂O groups, lies 47 meV per atom below the crystal."]}, "run_times": {"this_property": ["r²SCAN+rVV10 single point with electric field gradients (80 atoms, 56 k-points): 29 s on 16 vCPUs (Intel Xeon).", "r²SCAN+rVV10 single point (80 atoms, 56 k-points): 27 s on 16 vCPUs (AMD EPYC).", "Together these used 15 vCPU-minutes."]}}